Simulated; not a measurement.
{"formula": "Rh5Sn", "space_group": "C2/m", "property": "relaxed structure and formation energy", "method": {"name": "r²SCAN", "program": "dft", "known_error": "On alloys and other crystals with few anions or none in our tests, it missed measured formation enthalpies by 0.05 eV per atom and volumes by 1.5% on average. Its competing phases and elements may have used any of our builds. Put on one zero, their energies agreed within 0.13 meV per atom in nine of ten, but about one magnetic run in fifty ended in another state."}, "notes": ["A learned potential took the relaxation's first steps, and DFT finished it. No distortion of lower symmetry was looked for, except any that an order of spins or orbitals brings, so the crystal may be unstable against one.", "The values with spin–orbit coupling rest on a further run, with no atom moved. All the others leave it out.", "The hull is built from a list of measured and predicted phases of these elements, in the same method. Most of those were relaxed by a learned potential and then loosely by DFT, which in a few left the potential's cell as it was.", "In our tests the cohesive energies of 22 transition metals missed by 0.4 eV per atom on average, and a compound carries its elements' errors in proportion.", "The states at the Fermi level are averaged over about 0.1 eV.", "A label such as Rh1 counts that element's sites, in the structure's order.", "The formation energy is relative to fcc Rh and grey Sn.", "r²SCAN puts grey tin, the reference for Sn, about 0.1 eV per atom too far below white tin, the metal (against the real difference in Mehl et al., arXiv:2010.07168). So a metal's formation energy can be about 0.1 eV too high for each Sn atom, as our fit to measured intermetallics also finds, with a wide scatter. That changes its energy above the hull only where elemental Sn is a competing phase."], "values": {"formation_energy_eV_per_atom": -0.139, "energy_above_hull_meV_per_atom": 54, "cohesive_energy_eV_per_atom": 5.22, "band_gap_eV": 0.0, "states_at_fermi_level_per_eV_per_atom": 1.25, "unenhanced_sommerfeld_coefficient_mJ_per_K2_per_mol_of_atoms": 2.94, "density_g_per_cm3": 11.96, "volume_Å3_per_atom": 14.65, "magnetic_order": "none", "formation_energy_with_spin_orbit_eV_per_atom": -0.137, "band_gap_with_spin_orbit_eV": 0.0, "states_at_fermi_level_with_spin_orbit_per_eV_per_atom": 1.25, "dimensions_of_bonding": 3, "is_polar": false, "nearest_neighbours_Å": {"Rh–Rh": 2.66, "Rh–Sn": 2.73}, "neighbours": {"Rh1": "10 Rh (2 at 2.71 and 8 at 2.74 Å) and 2 Sn at 2.74 Å [cuboctahedron]", "Rh2": "10 Rh at 2.66 to 2.82 Å and 2 Sn at 2.79 Å [cuboctahedron]", "Rh3": "9 Rh at 2.66 to 2.82 Å and 3 Sn (1 at 2.73 and 2 at 2.78 Å) [cuboctahedron]", "Sn": "12 Rh at 2.73 to 2.79 Å [cuboctahedron]"}, "shortest_distances_of_other_pairs_Å": {"Sn–Sn": 3.9}, "lowest_mixture_of_other_formulas": [{"formula": "Rh3Sn", "space_group": "I4/mmm", "share_of_atoms": 0.667, "formation_energy_eV_per_atom": -0.289, "structure_is_from": "our own calculations"}, {"formula": "Rh", "share_of_atoms": 0.333}], "energy_above_that_mixture_meV_per_atom": 54}, "structure": {"cell": {"a": 8.659, "b": 3.901, "c": 5.48, "beta": 108.24}, "sites": [["Rh", "2a", 0, 0, 0], ["Rh", "4i", 0.3297, 0, 0.1581], ["Rh", "4i", 0.3317, 0, 0.6743], ["Sn", "2c", 0, 0, 0.5]], "relaxed_in": "r²SCAN", "before_relaxation": {"source": "a calculated one from the Alexandria database", "space_group": "C2/m", "cell": {"a": 8.744, "b": 3.941, "c": 5.539, "beta": 108.32}, "sites": [["Rh", "2a", 0, 0, 0], ["Rh", "4i", 0.3298, 0, 0.1583], ["Rh", "4i", 0.3318, 0, 0.6738], ["Sn", "2c", 0, 0, 0.5]]}}, "notes_on_the_results": {"notes": ["Another structure of this formula, one from Alexandria in space group Cmmm, lies 18 meV per atom below the crystal. That structure has a formation energy of −0.157 eV per atom and 14.6 Å³ per atom, and is listed with 6 atoms in its primitive cell. On its own mesh of k-points, that structure's gap is zero in r²SCAN.", "No lower state came from starting with parallel or opposed spins."]}, "run_times": {"relaxation_and_ground_state": ["The learned potential PET-MAD, first guess at the structure, which DFT may not use (6 atoms): 11 s on 4 vCPUs (AMD EPYC).", "r²SCAN single point, 15 runs (6 atoms): from 9 s (405 k-points, light settings) to 31 s (405 k-points, spin-polarised, light settings) on 4 vCPUs (Intel Xeon), summing to 4.8 min.", "r²SCAN single point, 3 runs (12 atoms, 200 k-points, spin-polarised, light settings): 7 to 12 s each on 16 vCPUs, summing to 28 s.", "r²SCAN relaxation (6 atoms, 450 k-points, 5 steps): 17 s on 16 vCPUs (Intel Xeon).", "r²SCAN single point with band energies (6 atoms, 480 k-points, bands at 614 k-points): 15 s on 16 vCPUs (Intel Xeon).", "r²SCAN single point with density of states (6 atoms, 240 k-points, 1,920-point k-mesh for the density of states): 6 s on 16 vCPUs (Intel Xeon).", "r²SCAN+SOC single point with density of states (6 atoms, 240 k-points, 1,920-point k-mesh for the density of states): 31 s on 16 vCPUs (Intel Xeon).", "Together these used 46 vCPU-minutes."]}}